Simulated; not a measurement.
{"formula": "Ni2GeO4", "space_group": "Fd-3m", "property": "magnetic ground state among collinear orders", "method": {"name": "r²SCAN+U (U = 2.4 eV on Ni)", "program": "dft", "known_error": "On oxides and halides with a U in our tests, it told rightly whether a magnet has a net moment or is an antiferromagnet in 158 of 184, missed measured ordered moments by 0.3 μB on average, and gave an order to 10 of 11 that really have none."}, "notes": ["The moments are spins alone, and a site's is that within a sphere whose radius is about 0.4 of its atom's shortest bond.", "In our tests on oxides of divalent Mn or Ni, the gap in r²SCAN with a U was mostly too narrow, by up to 1.8 eV."], "caution": "Some of these results are doubtful; see the notes after them.", "structure": {"origin_choice": 2, "cell": {"a": 8.239}, "sites": [["Ni", "16c", 0, 0, 0], ["Ge", "8b", 0.375, 0.375, 0.375], ["O", "32e", 0.2503, 0.2503, 0.2503]], "relaxed_in": "r²SCAN+U (U = 2.4 eV on Ni)", "starting_structure": "a calculated one from the Materials Project"}, "values": {"magnetic_order": "antiferromagnetic", "kind_of_order_is_decided_in_this_method": true, "net_moment_μB_per_formula_unit": 0.0, "site_moments_μB": {"Ni": [1.7, -1.7], "O": [0.1, -0.1, 0.04, -0.04]}, "list_of_orders": [{"order": "the ground state's order (spins opposed in 1/3 of the Ni–Ni pairs at 2.91 Å and 2/3 at 5.05 Å)", "energy_meV_per_magnetic_atom": -2.8}, {"order": "parallel spins", "energy_meV_per_magnetic_atom": 0}, {"order": "spins opposed in 2/3 of the Ni–Ni pairs at 2.91 Å and 1/3 at 5.05 Å", "energy_meV_per_magnetic_atom": 0.4}, {"order": "spins opposed in half of the Ni–Ni pairs at 2.91 Å and half at 5.05 Å", "energy_meV_per_magnetic_atom": 7.0}]}, "ground_state": {"method": "r²SCAN+U", "program": "dft", "energy_above_hull_meV_per_atom": 0}, "notes_on_the_results": {"notes": ["By their coarse meshes of k-points, the list's energies can be several meV off.", "Learned potentials relaxed some other structures of this formula and put them higher, and DFT didn't calculate them, so one may still be lower.", "Spins are opposed in 1/3 of the Ni–Ni pairs at 2.91 Å. The spins form (100) layers 2.1 Å apart, two up and two down.", "This is the lowest state found from six collinear starts. The list's distances and energies, per Ni, are from rougher runs with fewer k-points, on the structure relaxed from parallel spins. With the full k-points, and relaxed only where that promised a gain, this state lies 2.7 meV per Ni below parallel spins. The list leaves out further states, from +9.3 up."]}}